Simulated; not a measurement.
{"fragment": "Si2H6", "formula": "Si2H6", "covered_by": "Rh*, 32 in the cell, or 20.2 a nm²", "face": "MnP-type RhSi(011)", "about": "Part of a network of reactions for the thermal atomic layer deposition of RhSi on itself. The slab was cut from the crystal at rev-vdW-DF2's lattice (a = 5.570, b = 3.107, c = 6.393 Å), and is 7.0 Å thick, with its lowest 50% of atoms held and Si outermost. In rev-vdW-DF2 it had the lowest surface energy of 38 endings of 9 low-index faces that aren't polar, each in its smallest cell, at chemical potentials midway between those of the film's equilibria with its two neighbouring solids. In rev-vdW-DF2's tests of this slab with Cl, CO and an adatom, a finer k-mesh than the energies' moved an energy of adsorption by up to 0.02 eV (1.2%), and more held layers by 0.05 eV (3.8%), where the percentages are of those energies' mean size. The film is taken to be this form of the crystal, though it may grow in another, or be amorphous.", "method": "Plane-wave PAW DFT in our DFT code. rev-vdW-DF2 made the structures and vibrations, from starts that learned potentials proposed, and r²SCAN+rVV10, optB88-vdW and RPBE are single points on those structures. optB88-vdW is close kin to rev-vdW-DF2, so their agreement shows little. RPBE has no dispersion, so it binds large fragments too weakly, to the slab and to each other. A star marks what is adsorbed. Energies are electronic, with no zero-point energy unless they say so. PET-MAD ran with D3 dispersion. The slab is Rh48Si48, with its lowest 48 atoms held, in a cell of 1.58 nm² by 27.5 Å, with a dipole correction. Its k-mesh is 2×2 shifted for structures and 2×2 shifted for energies, which are extrapolated from a Gaussian smearing of 0.2 eV. Each energy had a search for lower electronic states. rev-vdW-DF2's also tested for a magnet, and the other methods have spin only where it found one. In a bond or a structure the slab's atoms are marked (s) and the layer's (l), and z is from the slab's highest atom under the layer alone. Atoms count as bonded within 1.22 times the sum of their covalent radii plus 0.1 Å, and hollows of different stacking aren't told apart. The layer serves as the surface. Its atoms stay near their places in the lowest arrangement found in which all touch the slab, and none of the slab's moves by over about 1.8 Å. Each energy is taken against that layer alone. Whatever the equation names is added to the whole layer. Whether such a layer would form, or last at a process's temperature, isn't tested here.", "the_layer_alone_in_rev-vdW-DF2": {"copies_by_their_bonds": {"Rh to 4 Rh and 2 Si": 8, "Rh to 1 Rh and 2 Si": 8, "Rh to 1 Si": 8, "Rh to 1 Rh and 1 Si": 8}, "contacts_of_bonding_length_between_copies": {"Rh–Rh": 96}, "it_rebuilds_the_face": "It moves atoms of the slab by up to about 0.8 Å."}, "known_errors": ["Against 9 binding energies of H, O and small molecules on Ru, Rh and Ir, derived from measurements, the mean absolute error was 0.33 eV (29% of the mean size) in rev-vdW-DF2, 0.49 (43%) in r²SCAN+rVV10, 0.33 (29%) in optB88-vdW and 0.29 (25%) in RPBE. In rev-vdW-DF2, all of them were too strong. RPBE's error is mostly that of NH₃ and two alkanes, which it binds too weakly or not at all. In rev-vdW-DF2, 7 differences between them of over 0.2 eV (0.61 on average) were 25% off, and 100% had the right sign. So rev-vdW-DF2 missed our pass mark (0.2 eV and 25%, with differences under 50% off and 85% right in sign). Trends between faces are barely tested. No measured case had a halogen, a precursor or a large ligand, or was on Mo or a compound.", "That check is of clean faces. Among spectators only two values were checked, water's binding among O on Ru and CO's barrier to burning among O on Rh (with 0.44 of a layer, against the measured 0.5), and the mean absolute error was 0.18 eV (20% of the mean size) in rev-vdW-DF2, 0.33 (37%) in r²SCAN+rVV10, 0.18 (21%) in optB88-vdW and 0.27 (30%) in RPBE. These are too few for a pass.", "A lower arrangement may exist. A fragment that is no step's reactant has seldom had such a start.", "Of 161 random states and tops on covered faces, a search twice as long from another seed found one lower by over 0.1 eV for 29 (18%), by 1.12 eV at most, and only a higher one for 25. It found one for 1 of the 2 that had none.", "In 14 random cases with no spin in the narrower cells, VASP's r²SCAN+rVV10 gave the saddles' heights over their two ends within 0.008 eV of this program's on average (1.0% of their mean size), and 0.04 eV at worst."], "search": "The learned potential PET-MAD relaxed 40 starts. The starts brought the free molecule down onto the layer, so a lower form may lie behind a barrier. Another learned potential relaxed the lowest again, with more starts. DFT relaxed 2 of the proposed structures.", "outcome": "No minimum was found in which it and the layer both stay whole. In rev-vdW-DF2 the lowest of the starts that broke gave 2 SiH* + 4 H*.", "run_times": ["a search for a fragment's layers with the learned potential PET-MAD (132 atoms): 3,037 s on 16 vCPUs (AMD EPYC).", "anneals by molecular dynamics, and relaxations with a learned potential, and not DFT (128 atoms): 124 s on one shared H100.", "relaxations with a learned potential, and not DFT, 2 runs (128 to 136 atoms): 2 to 20 s each on one shared H100.", "rev-vdW-DF2 relaxation of a slab in our DFT code, 6 runs (128 to 136 atoms): 249 to 2,754 s each on 16 vCPUs (AMD EPYC, Intel Xeon).", "rev-vdW-DF2 single point on a slab in our DFT code, with a search for lower electronic states, 3 runs (128 atoms): 83 to 653 s each on 16 vCPUs (AMD EPYC, Intel Xeon).", "a search for a fragment's poses with the learned potential PET-MAD (136 atoms): 650 s on 16 vCPUs (Intel Xeon).", "r²SCAN+rVV10 single point on a slab in our DFT code, with a search for lower electronic states (128 atoms): 228 s on 16 vCPUs (AMD EPYC).", "optB88-vdW single point on a slab in our DFT code, with a search for lower electronic states (128 atoms): 60 s on 16 vCPUs (AMD EPYC).", "RPBE single point on a slab in our DFT code, with a search for lower electronic states (128 atoms): 65 s on 16 vCPUs (Intel Xeon)."]}